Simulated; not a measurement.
{"formula": "In2GaAs3", "space_group": "I-4m2", "property": "orbital make-up of the electronic states", "method": {"name": "r²SCAN+rVV10, with Löwdin's projections of the states", "program": "our DFT code", "known_error": "In our tests on 61 crystals, our DFT code and VASP agreed within 0.05 eV on a centre and 1 point on a share nine times in ten, but another choice of orbitals often changes a share by 10 to 60% of itself, and typically moves a centre by 0.1 eV, or by 0.3 for an early metal's d and 0.7 for a metal's p."}, "notes": ["Our DFT code projects the states on free atoms' orbitals, made orthogonal by Löwdin's method, and our own script averages over energy, so counts and shares are approximate.", "A shell's centre is the mean energy of the middle 80% of its filled states, over all its element's atoms, and its marks are the means around their 10% and 90% points. Its count includes its share of the bonds, so a formally empty shell has one too.", "Energies are from the valence-band top, and states are counted down to −17 eV. A shell may have gaps between its marks, so its centre is a mean and needn't be a level. Weight in a distant band can pull a mark far out, and the centre too.", "The shares of the highest filled and the lowest empty state are means over any states that are degenerate with them. Those within 0.3 eV can differ, since a flatter band nearby can outweigh that state.", "The rest of the states lies in shells that aren't named, such as most elements' outer s, or in no orbital, as between the atoms.", "These states are calculated without spin–orbit coupling, which would split In 5p."], "caution": "Some of these results are doubtful; see the notes after them.", "values": {"filled_shells": {"In 5s": {"electrons_per_atom": 1.0, "centre_eV": -5.97, "lower_mark_eV": -11.2, "upper_mark_eV": -3.1}, "In 5p": {"electrons_per_atom": 1.7, "centre_eV": null, "lower_mark_eV": null, "upper_mark_eV": -1.2}, "Ga 4s": {"electrons_per_atom": 1.1, "centre_eV": -6.94, "lower_mark_eV": -11.7, "upper_mark_eV": -3.9}, "Ga 4p": {"electrons_per_atom": 1.8, "centre_eV": null, "lower_mark_eV": null, "upper_mark_eV": -1.5}, "As 4s": {"electrons_per_atom": 1.5, "centre_eV": -10.8, "lower_mark_eV": -12.6, "upper_mark_eV": -7.0}, "As 4p": {"electrons_per_atom": 3.7, "centre_eV": -2.77, "lower_mark_eV": -5.9, "upper_mark_eV": -0.9}}, "shares_within_0.3_eV_of_the_valence_band_top_percent": {"As 4p": 85, "In 5p": 10, "Ga 4p": 2, "the rest": 2}, "shares_within_0.3_eV_of_the_conduction_band_bottom_percent": {"As 4s": 30, "In 5s": 29, "Ga 4s": 23, "As 4p": 14, "In 5p": 2, "Ga 4p": 1, "the rest": 2}, "shares_of_the_highest_filled_state_percent": {"As 4p": 89, "In 5p": 7, "Ga 4p": 2, "the rest": 2}, "shares_of_the_lowest_empty_state_percent": {"As 4s": 36, "In 5s": 35, "Ga 4s": 26, "As 4p": 1, "In 5p": 1, "the rest": 1}}, "structure": {"cell": {"a": 4.19, "c": 17.892}, "sites": [["In", "4e", 0, 0, 0.3373], ["Ga", "2a", 0, 0, 0], ["As", "2c", 0, 0.5, 0.25], ["As", "4f", 0, 0.5, 0.5748]], "relaxed_in": "r²SCAN+rVV10", "starting_structure": "a calculated one from the Materials Project"}, "ground_state": {"method": "r²SCAN+rVV10", "program": "our DFT code", "energy_above_hull_meV_per_atom": 21, "magnetic_order": "none"}, "notes_on_the_results": {"notes": ["Part of In 5p lies far down, among the s bands, which pull its lower mark down to −11.0 eV, and can pull its centre too, which comes out at −4.21 eV, so neither is given as a value.", "Part of Ga 4p lies far down, among the s bands, which pull its lower mark down to −11.1 eV, and can pull its centre too, which comes out at −4.51 eV, so neither is given as a value.", "At the conduction-band bottom the band is so light that few k-points lie near it, so the shares within 0.3 eV of it may be off by 10 points.", "The remaining notes are on the crystal's structure and ground state.", "In r²SCAN+rVV10, a gap as narrow as this crystal's is often half the real one, or less."]}, "run_times": {"this_property": ["Our DFT code, r²SCAN+rVV10 single point with density of states (6 atoms, 7×7×7 k-mesh, 14×14×14 k-mesh for the density of states): 17 s on 16 vCPUs (AMD EPYC)."]}}